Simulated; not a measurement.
{"property": "hyperfine couplings of a paramagnetic defect, as ESR and ENDOR would see them", "host": "diamond", "formula": "C", "defect": "Be on a site of C next to N on a site of C", "symbol": "Be_C–N_C", "charge": 0, "spin_S": "1/2", "method": "Every coupling is calculated by DFT, and not measured, in the plane-wave PAW program VASP 6.6.1 (a patched build), with the tensors as in Szász, Hornos, Marsman and Gali (Phys. Rev. B 88, 075202). Each is under its method's name: the screened hybrid HSE06; DD-PBE0, an unscreened hybrid with a share of 1/ε∞ = 0.173 of exact exchange (with ε∞ from r²SCAN in our DFT code); the meta-GGA r²SCAN; or the GGA PBEsol. With less exact exchange a trapped carrier tends to spread further. The cell has 216 sites, on r²SCAN's lattice from our DFT code, with the Γ point alone, a cutoff of 400 eV and the PAW files Be_sv, C and N. The starting structure and the spin came from an earlier search over sites, shapes and spins, in r²SCAN and HSE06 in our DFT code. HSE06 relaxed it at that spin, aiming at forces under 0.05 eV/Å. Each method was then made self-consistent at that one structure and spin, from HSE06's orbitals. The contact term includes VASP's perturbative term for the core's polarisation at C and N, which VASP finds with a GGA's potential in every method. The calculation is scalar-relativistic, with no spin–orbit coupling, and so has no g shift and no orbital term. It has no vibrations either. Nuclear spins, moments and abundances are from EasySpin's table, after Stone (IAEA INDC(NDS)-0658 and 0650).", "lab_check": "For nuclei other than transition-metal guests' own, the method passed its check against 73 measured couplings of 45 centres: HSE06's median error in a coupling's size was 7%, with 65 within 30%. DD-PBE0's was 7%, r²SCAN's 10% and PBEsol's 19%. HSE06's median error in 16 measured quadrupole couplings' sizes was 8%, and 58 of 71 centres had the point group of their source's model. Signs weren't checked, and many of the measured values were read from abstracts or from others' tables. Another 8 measured centres have no finished calculation.", "known_error": "In tests in HSE06 on a few centres, the largest coupling of the atom with the most spin changed by up to 7% in a cell twice as large (5 centres, in SiC, AlN, Si₃N₄ and HfO₂), by up to 3% with a higher cutoff and finer grids (9 centres), and by under 1% when relaxed further (10). In the first two of those tests, weaker couplings changed by up to 11% and 6%. All of those were at the Γ point. For five more centres in smaller cells of InGaZnO₄, In₂O₃ and ZnO, three of them at a mean-value point, the higher cutoff and finer grids changed none by over 4%. In narrower gaps the spin reaches further, and the errors are larger: for Se⁺ in Si, in PBEsol, 512 sites on a mesh changed the nearest Si's coupling by about 20%, and a weaker one by over a factor of two. Each PAW file was tested on a few small radicals or free ions, against all-electron X2C in PySCF in the same functional, with the coupling's operator by our own code. Each isotope below has VASP's error in a for the worst test with s-like spin, and for the worst with pure p or d spin, whose a comes from polarisation alone, where there was such a test. Those errors are percentages of the all-electron HSE06 value, and a positive one lies on the side away from zero. With p or d spin, much of r²SCAN's and PBEsol's difference from HSE06 in a is this error in the core's treatment, so b and the atoms' spins compare the functionals more fairly. The field gradients weren't tested in that way. Quadrupole couplings of B, Zn, Ga, Ge and In may be somewhat off. Searching 61 defects again, with three times the random moves, found a lower state at 7 of their 183 stable charges (4%).", "definitions": "Couplings are for H = S·A·I, with the state's whole spin S, and include the sign of the isotope's magnetic moment. The isotropic part a is the contact term. The axial part b is half of the dipolar principal value of largest size, so an axial tensor has a + 2b along its axis and a − b across it. At g = 2, 28.0 MHz splits a line by 1 mT. Vzz is the electric field gradient's principal value of largest size, and η is |Vxx − Vyy|/|Vzz|. In the methods other than HSE06, b and Vzz are from the principal values whose axes lie nearest to HSE06's. An atom's spin is the net spin, in electrons, of all the space that is nearer to it than to any other atom, so a vacancy's is shared among its neighbours. The parts by angular momentum are those within its PAW sphere, which misses much of a diffuse orbital and can take in some of a neighbour's. Places are in Å from the defect's middle. They and the axes are in the Cartesian frame of the primitive cell below. A small v is a vacancy.", "notes": ["The quadrupole coupling of Be may be somewhat too large, through its PAW file.", "In r²SCAN the a of Be is a little rough. "], "structure_in_HSE06": {"in_words": "One Be lies on a 4-fold site of C, with 1 N at 1.62 Å and 3 C at 1.64 to 1.77 Å. One N lies on a 4-fold site of C, with 3 C at 1.50 to 1.51 Å and 1 Be at 1.62 Å. Those two atoms are 1.62 Å apart.", "atoms_as_element_x_y_z_spin": ["Be 0.45 -0.45 0.50 0.12", "N -0.45 0.45 -0.50 0.00", "C -1.29 -0.49 -1.32 0.00", "C 0.49 1.29 -1.32 0.00", "C -1.29 1.29 0.45 0.01", "C 1.48 0.44 1.40 0.07", "C -0.44 -1.49 1.40 0.07", "C 1.49 -1.49 -0.49 0.37"]}, "spin_on_all_atoms_by_element": {"HSE06": {"Be": 0.12, "C": 0.88, "N": 0.0}, "DD-PBE0": {"Be": 0.12, "C": 0.88, "N": 0.0}, "r²SCAN": {"Be": 0.1, "C": 0.9, "N": 0.0}, "PBEsol": {"Be": 0.11, "C": 0.89, "N": 0.0}}, "isotopes": {"⁹Be": {"I": "3/2", "γ/2π_MHz/T": -5.983, "Q_barn": 0.0529, "natural_abundance_percent": 100.0, "tests_on_radicals": {"with s-like spin": {"all_electron_a_in_HSE06_MHz": -180, "VASP's_error_percent": {"HSE06": 0, "r²SCAN": -8, "PBEsol": 1}}, "VASP's_error_in_b_in_HSE06_percent": -4}}, "¹⁴N": {"I": "1", "γ/2π_MHz/T": 3.078, "Q_barn": 0.02044, "natural_abundance_percent": 99.632, "tests_on_radicals": {"with s-like spin": {"all_electron_a_in_HSE06_MHz": 127, "VASP's_error_percent": {"HSE06": 2, "r²SCAN": 13, "PBEsol": 5}}, "with pure p spin": {"all_electron_a_in_HSE06_MHz": 26.2, "VASP's_error_percent": {"HSE06": 6, "r²SCAN": 67, "PBEsol": 22}}, "VASP's_error_in_b_in_HSE06_percent": 3}}, "¹³C": {"I": "1/2", "γ/2π_MHz/T": 10.708, "natural_abundance_percent": 1.07, "tests_on_radicals": {"with s-like spin": {"all_electron_a_in_HSE06_MHz": 288, "VASP's_error_percent": {"HSE06": 1, "r²SCAN": 9, "PBEsol": 5}}, "with pure p spin": {"all_electron_a_in_HSE06_MHz": 83.2, "VASP's_error_percent": {"HSE06": 5, "r²SCAN": 40, "PBEsol": 19}}, "VASP's_error_in_b_in_HSE06_percent": 3}}}, "about_the_shells": "No symmetry was imposed on the runs. The approximate point group has those of the crystal's operations that keep the nearby atoms within 0.07 Å (0.2 Å in a flexible network, if its bonds match), and the main spins and their couplings within 15%, in HSE06 or on a mesh if one was run. Spins and tensors are averaged over it, since the supercell and its k-point often have less symmetry than the defect. Where they split like nuclei by more than that, the group found is too low. A shell is the nuclei of one element that lie about as far from the defect's middle and whose principal values match within about 5% of the largest, by symmetry or by chance. Its values are their mean, and its place, neighbours and axis are those of one of them. Only the defect's own atoms, those with the most spin and the most strongly coupled are given, and none that lies nearly as close to the defect's image in the next cell. The values are for one frozen structure, whose spin can be gathered on fewer atoms than ESR finds. A real centre that hops or tunnels between like distortions shows their average, and one on another of the host's sites may differ.", "approximate_point_group": "Cs", "shells": [{"nucleus": "⁹Be", "count": 1, "role": "the defect's own", "place_Å": "0.45 -0.45 0.50", "from_the_nearest_atom_with_the_most_spin_Å": 1.77, "neighbours": "1 N at 1.62 Å and 3 C at 1.64 to 1.77 Å", "spin_on_each_atom": {"HSE06": 0.117, "DD-PBE0": 0.115, "r²SCAN": 0.1, "PBEsol": 0.106}, "spin_in_its_sphere_in_HSE06": {"s": -0.001, "p": 0.096}, "isotropic_a_MHz": {"HSE06": 3.41, "DD-PBE0": 2.33, "r²SCAN": 3.32, "PBEsol": 0.16}, "axial_b_MHz": {"HSE06": -3.95, "DD-PBE0": -3.76, "r²SCAN": -3.32, "PBEsol": -3.12}, "principal_values_in_HSE06_MHz": [7.51, 7.2, -4.49], "axis_of_b_in_HSE06": "-0.45 0.45 0.77", "quadrupole_coupling_eQVzz/h_MHz": {"HSE06": -1.49, "DD-PBE0": -1.45, "r²SCAN": -1.34, "PBEsol": -1.29}, "η_in_HSE06": 0.87}, {"nucleus": "¹⁴N", "count": 1, "role": "the defect's own", "place_Å": "-0.45 0.45 -0.50", "from_the_nearest_atom_with_the_most_spin_Å": 2.75, "neighbours": "3 C at 1.50 to 1.51 Å and 1 Be at 1.62 Å", "spin_on_each_atom": {"HSE06": 0.004, "DD-PBE0": 0.004, "r²SCAN": 0.004, "PBEsol": 0.004}, "spin_in_its_sphere_in_HSE06": {"p": 0.002}, "isotropic_a_MHz": {"HSE06": -1.43, "DD-PBE0": -1.41, "r²SCAN": -0.65, "PBEsol": -1.35}, "core's_part_of_a_in_HSE06_MHz": -0.17, "axial_b_MHz": {"HSE06": 0.38, "DD-PBE0": 0.36, "r²SCAN": 0.34, "PBEsol": 0.34}, "principal_values_in_HSE06_MHz": [-1.88, -1.73, -0.67], "axis_of_b_in_HSE06": "-0.66 0.66 0.36", "quadrupole_coupling_eQVzz/h_MHz": {"HSE06": -5.08, "DD-PBE0": -5.07, "r²SCAN": -5.21, "PBEsol": -4.9}, "η_in_HSE06": 0.02}, {"nucleus": "¹³C", "count": 1, "role": "the one with the most spin in HSE06", "place_Å": "1.49 -1.49 -0.49", "neighbours": "3 C at 1.49 to 1.51 Å and 1 Be at 1.77 Å", "spin_on_each_atom": {"HSE06": 0.365, "DD-PBE0": 0.339, "r²SCAN": 0.31, "PBEsol": 0.265}, "spin_in_its_sphere_in_HSE06": {"s": 0.02, "p": 0.242}, "isotropic_a_MHz": {"HSE06": 88.4, "DD-PBE0": 77.8, "r²SCAN": 87.5, "PBEsol": 52.9}, "core's_part_of_a_in_HSE06_MHz": -50.7, "axial_b_MHz": {"HSE06": 44.7, "DD-PBE0": 41.7, "r²SCAN": 39.1, "PBEsol": 32.3}, "principal_values_in_HSE06_MHz": [178, 44.0, 43.4], "axis_of_b_in_HSE06": "-0.56 0.56 0.61"}, {"nucleus": "¹³C", "count": 2, "place_Å": "-0.44 -1.49 1.40", "from_the_nearest_atom_with_the_most_spin_Å": 2.7, "neighbours": "3 C at 1.50 to 1.53 Å and 1 Be at 1.64 Å", "spin_on_each_atom": {"HSE06": 0.065, "DD-PBE0": 0.067, "r²SCAN": 0.065, "PBEsol": 0.064}, "spin_in_its_sphere_in_HSE06": {"s": 0.004, "p": 0.044}, "isotropic_a_MHz": {"HSE06": 20.2, "DD-PBE0": 18.4, "r²SCAN": 20.4, "PBEsol": 13.5}, "core's_part_of_a_in_HSE06_MHz": -9.14, "axial_b_MHz": {"HSE06": 8.77, "DD-PBE0": 8.86, "r²SCAN": 8.96, "PBEsol": 8.26}, "principal_values_in_HSE06_MHz": [37.7, 11.7, 11.1], "axis_of_b_in_HSE06": "-0.62 -0.34 0.71"}, {"nucleus": "¹³C", "count": 2, "place_Å": "1.40 -3.19 -2.21", "from_the_nearest_atom_with_the_most_spin_Å": 2.42, "neighbours": "4 C at 1.53 to 1.56 Å", "spin_on_each_atom": {"HSE06": 0.038, "DD-PBE0": 0.036, "r²SCAN": 0.036, "PBEsol": 0.032}, "spin_in_its_sphere_in_HSE06": {"s": 0.004, "p": 0.027}, "isotropic_a_MHz": {"HSE06": 20.1, "DD-PBE0": 18.5, "r²SCAN": 20.5, "PBEsol": 14.5}, "core's_part_of_a_in_HSE06_MHz": -5.41, "axial_b_MHz": {"HSE06": 5.35, "DD-PBE0": 5.17, "r²SCAN": 5.2, "PBEsol": 4.51}, "principal_values_in_HSE06_MHz": [30.8, 14.8, 14.7], "axis_of_b_in_HSE06": "-0.49 0.61 0.63"}, {"nucleus": "¹³C", "count": 1, "place_Å": "3.19 -3.20 -0.42", "from_the_nearest_atom_with_the_most_spin_Å": 2.41, "neighbours": "4 C at 1.53 to 1.55 Å", "spin_on_each_atom": {"HSE06": 0.034, "DD-PBE0": 0.033, "r²SCAN": 0.033, "PBEsol": 0.029}, "spin_in_its_sphere_in_HSE06": {"s": 0.003, "p": 0.025}, "isotropic_a_MHz": {"HSE06": 18.3, "DD-PBE0": 16.8, "r²SCAN": 18.9, "PBEsol": 13.0}, "core's_part_of_a_in_HSE06_MHz": -5.06, "axial_b_MHz": {"HSE06": 4.88, "DD-PBE0": 4.72, "r²SCAN": 4.78, "PBEsol": 4.13}, "principal_values_in_HSE06_MHz": [28.0, 13.6, 13.2], "axis_of_b_in_HSE06": "-0.60 0.60 0.54"}, {"nucleus": "¹³C", "count": 1, "place_Å": "2.30 -2.30 0.47", "from_the_nearest_atom_with_the_most_spin_Å": 1.49, "neighbours": "4 C at 1.49 to 1.55 Å", "spin_on_each_atom": {"HSE06": 0.003, "DD-PBE0": 0.004, "r²SCAN": 0.003, "PBEsol": 0.008}, "spin_in_its_sphere_in_HSE06": {"s": -0.002, "p": -0.002}, "isotropic_a_MHz": {"HSE06": -12.2, "DD-PBE0": -10.7, "r²SCAN": -10.5, "PBEsol": -7.04}, "core's_part_of_a_in_HSE06_MHz": 0.04, "axial_b_MHz": {"HSE06": 1.87, "DD-PBE0": 1.86, "r²SCAN": 1.87, "PBEsol": 1.79}, "principal_values_in_HSE06_MHz": [-14.6, -13.5, -8.45], "axis_of_b_in_HSE06": "0.68 -0.68 -0.27"}, {"nucleus": "¹³C", "count": 2, "place_Å": "0.53 1.28 2.25", "from_the_nearest_atom_with_the_most_spin_Å": 4.01, "neighbours": "4 C at 1.53 to 1.55 Å", "spin_on_each_atom": {"HSE06": 0.022, "DD-PBE0": 0.022, "r²SCAN": 0.023, "PBEsol": 0.023}, "spin_in_its_sphere_in_HSE06": {"s": 0.001, "p": 0.015}, "isotropic_a_MHz": {"HSE06": 7.32, "DD-PBE0": 6.96, "r²SCAN": 7.85, "PBEsol": 5.84}, "core's_part_of_a_in_HSE06_MHz": -3.06, "axial_b_MHz": {"HSE06": 3.32, "DD-PBE0": 3.4, "r²SCAN": 3.55, "PBEsol": 3.37}, "principal_values_in_HSE06_MHz": [14.0, 4.07, 3.92], "axis_of_b_in_HSE06": "-0.43 0.60 0.67"}], "agreement_between_methods": {"about": "Each is against HSE06. The overlap is 1 − Σ|s − s′|/Σ(|s| + |s′|) over all atoms, and is 1 where their spins are the same. The counts and the mean are over the shells above that have a principal value of 5 MHz or more in HSE06, and the mean is of the changes' sizes, in the principal value whose axis lies nearest to that of HSE06's largest.", "DD-PBE0": {"overlap_of_the_atoms'_spins": 0.97, "shells_with_the_same_sign_of_a": "7 of 7", "same_strongest_shell": true, "mean_change_in_the_largest_principal_value_percent": 8}, "r²SCAN": {"overlap_of_the_atoms'_spins": 0.92, "shells_with_the_same_sign_of_a": "7 of 7", "same_strongest_shell": true, "mean_change_in_the_largest_principal_value_percent": 6}, "PBEsol": {"overlap_of_the_atoms'_spins": 0.87, "shells_with_the_same_sign_of_a": "7 of 7", "same_strongest_shell": true, "mean_change_in_the_largest_principal_value_percent": 29}}, "host_crystal": {"space_group": "Fd-3m", "primitive_cell_Å": ["0.0000 1.7799 -1.7799", "-1.7799 -1.7799 0.0000", "0.0000 1.7799 1.7799"], "supercell_matrix": [[-3, 0, 3], [-3, 0, -3], [-3, -6, -3]], "nearest_image_Å": 10.7}, "run_times": ["a rough start in PBEsol or PBEsol+U, an HSE06 relaxation, and the couplings in HSE06 and then in the three other methods, in VASP (216 atoms): 5,569 s on 16 vCPUs (Intel Xeon)."]}